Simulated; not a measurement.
{"material": "amorphous Ge₄₀Sb₂₉Se₃₁", "nominal_atomic_percent": {"Ge": 40.0, "Sb": 29.0, "Se": 31.0}, "how_its_cells_were_made": "A learned potential (a NEP) cooled 6 melts of about 100 atoms (starting temperature 1200 K) at 0.7 K/ps, under 0.3 GPa, and another, PET-MAD, annealed them. VASP, in r²SCAN+rVV10 without spin, then relaxed each glass's atoms and volume at 0 K. The melts were cooled under a load, which was chosen to bring six trial glasses near their measured densities. So fast a quench leaves more disorder than a real glass has, and the composition may really crystallise or unmix.", "cell": "Number 6 of 6. One cell's values scatter about the glass's.", "atoms_in_the_cell": {"Ge": 41, "Sb": 30, "Se": 32}, "structure": {"method": "A learned potential's quench, last relaxed in r²SCAN+rVV10 by our DFT code.", "cubic_cell_side_angstrom": 14.187, "positions_angstrom": {"Ge": [[2.21, 12.4, 8.11], [11.29, 12.17, 6.26], [5.47, 11.38, 1.33], [10.54, 9.92, 6.89], [7.92, 2.62, 5.7], [2.41, 7.78, 4.19], [13.88, 0.31, 5.74], [7.11, 9.62, 2.01], [7.65, 2.02, 10.55], [14.07, 2.13, 0.81], [3.34, 1.07, 0.25], [10.18, 8.61, 10.46], [14.11, 11.34, 8.68], [3.32, 10.29, 1.94], [8.64, 6.74, 14.15], [2.16, 6.26, 11.24], [0.89, 7.83, 2.3], [2.98, 1.25, 6.65], [0.9, 9.35, 0.23], [12.62, 8.64, 7.23], [9.0, 0.97, 7.15], [11.8, 6.04, 1.63], [9.16, 13.75, 2.98], [9.25, 13.33, 5.48], [0.64, 13.47, 12.58], [5.84, 5.58, 8.06], [9.63, 1.1, 11.73], [10.27, 6.87, 12.3], [1.6, 8.33, 9.98], [8.46, 12.15, 13.88], [11.7, 9.69, 3.35], [12.88, 7.55, 3.28], [3.77, 8.73, 8.85], [5.81, 5.24, 12.19], [3.73, 6.35, 13.1], [5.46, 12.83, 5.11], [10.73, 4.75, 11.03], [4.64, 2.22, 3.6], [8.99, 11.28, 2.02], [12.99, 6.81, 5.61], [1.78, 2.85, 13.55]], "Sb": [[14.12, 5.28, 12.4], [3.67, 9.04, 13.64], [0.96, 4.03, 4.66], [12.87, 8.28, 9.88], [11.66, 2.39, 4.23], [3.19, 4.61, 0.88], [9.68, 5.96, 7.1], [6.02, 1.28, 0.12], [2.24, 1.93, 10.93], [6.97, 10.9, 9.95], [12.98, 5.35, 9.72], [4.46, 6.4, 3.14], [7.34, 14.09, 8.95], [7.19, 6.38, 10.21], [2.1, 4.42, 9.26], [12.95, 11.95, 4.21], [11.94, 4.44, 6.37], [3.77, 10.1, 4.59], [5.36, 2.62, 11.76], [10.07, 13.33, 9.88], [8.44, 8.95, 8.33], [3.86, 4.29, 5.06], [8.84, 4.16, 9.32], [9.34, 11.06, 11.55], [2.45, 10.48, 11.36], [11.68, 3.29, 1.46], [6.2, 8.47, 4.35], [7.23, 5.19, 5.74], [3.11, 0.18, 2.75], [12.56, 7.43, 13.57]], "Se": [[7.09, 8.52, 14.03], [11.4, 2.72, 12.1], [9.8, 9.12, 4.74], [7.56, 4.67, 13.72], [9.12, 2.64, 3.63], [4.11, 10.88, 7.78], [10.83, 1.98, 8.19], [9.42, 0.19, 13.93], [1.22, 6.56, 6.04], [5.91, 1.23, 5.49], [10.94, 10.13, 1.14], [0.02, 0.53, 10.63], [6.04, 13.3, 2.68], [1.23, 11.33, 1.68], [4.53, 7.32, 7.07], [12.81, 13.33, 7.81], [7.45, 11.85, 6.12], [3.02, 13.43, 12.9], [3.52, 0.11, 8.82], [11.62, 13.73, 2.77], [0.91, 5.42, 1.91], [4.6, 3.64, 8.71], [1.9, 13.22, 5.8], [0.2, 10.1, 6.53], [0.86, 1.66, 3.05], [6.16, 3.11, 2.01], [13.43, 14.07, 0.2], [0.05, 11.14, 12.25], [9.48, 6.49, 2.14], [6.1, 12.17, 13.31], [0.67, 2.36, 6.95], [5.35, 8.9, 10.71]]}}, "density": {"method": "The volume that VASP's r²SCAN+rVV10 gave after the learned potential's quench.", "known_error": "It was about 4% under the measured density in 32 chalcogenide glasses and films.", "g_per_cm3": 5.33}, "thermal_conductivity": {"method": "Calculated by the harmonic theory of Allen and Feldman, in r²SCAN+rVV10 without spin, by our plane-wave PAW DFT code. That relaxed the cell's atoms again at its volume, to 0.003 eV/Å, and found its force constants by perturbation theory, at 300 eV and Γ. They were interpolated to 4×4×4 wavevectors. The long-ranged forces of the Born charges are left out in this cell, where the filled and empty levels at that k-point, which may be a defect's, lie within 0.5 eV, and the levels there are smeared by 0.05 eV. A mode's diffusivity sums its couplings to the others by the heat flux, and we gave that sum's delta function a Gaussian's standard deviation of 0.39 meV, which is four spacings of the lower half of the modes. The modes have Bose–Einstein statistics, and the structure is frozen at every temperature. Anharmonicity, the long free paths of sound waves, any electrons' heat and a film's interfaces are left out.", "known_error": "It usually reads low, and it failed its check on changes. For about 35 chalcogenide glasses and films at room temperature, it gave a median of about 0.75 of the measured value, and 0.6 to 1.15 for eight in ten. Most bulk selenides read about 0.7, as did Ge₂Sb₂Te₅, the best-measured film, while one laboratory's films and two Te-rich glasses mostly read high. It followed the changes among bulk Ge–Ga–Se glasses, but among like tellurides it did worse than assuming none. Other temperatures are unchecked, and many such glasses soften or crystallise below 600 K.", "at_300_k_w_per_m_k": 0.185, "along_x_y_and_z_at_300_k_w_per_m_k": [0.187, 0.198, 0.171], "by_temperature_w_per_m_k": {"100 K": 0.169, "150 K": 0.179, "200 K": 0.182, "250 K": 0.184, "300 K": 0.185, "400 K": 0.186, "500 K": 0.187, "600 K": 0.187}}, "run_times": ["r²SCAN+rVV10 relaxation, perturbation theory and Allen–Feldman sums in our DFT code (103 atoms): 954 s on 16 vCPUs (AMD EPYC)."]}